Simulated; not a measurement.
{"property": "formation energy and charge levels of a defect in a 2D semiconductor or insulator", "host": "monolayer SnS (puckered)", "formula": "SnS", "defect": "an adatom of Bi", "symbol": "Bi_ad", "series": ["Adatoms on monolayer SnS, with what is put in changing", "Monolayers with Bi as an adatom, with the host changing"], "method": "Plane-wave PAW DFT in our DFT code, on a free-standing monolayer that repeats only in its plane, with no symmetry and no vibrations. r²SCAN+rVV10 made 91 rough relaxations in a cell of 48 sites at one k-point, from different sites, remade bonds, random moves and net spins, and from the lowest neutral shapes among 120 relaxations in a learned potential. The search had no starts from the learned potential PET-MAD. In 3,051 other cases its starts gave a neutral form over 0.1 eV (4% of a typical gap) below the other first starts' in 1.0%, and such a form of another defect in 2.4%. That test covered only neutral states. r²SCAN+rVV10 relaxed the lowest few at each charge in the main cell of 100 sites at Γ, and HSE06, which has no dispersion here, relaxed the lowest few of those, and each charge's shape at the next. r²SCAN+rVV10 also tried HSE06's lowest. rev-vdW-DF2 relaxed only r²SCAN+rVV10's lowest, or failing that HSE06's. Each of these three functionals has its own lattice, which is held. Forces were brought under 0.025 eV/Å. The charges from −2 to +2 were tried. The screened hybrid is a single point on HSE06's structure. It is r²SCAN with a share of exact exchange that follows the sheet's calculated screening, from 10% at short range to 100% at long range. Spin–orbit coupling is only in the values that name it, which are single points with any moment along the normal. Each listed charge's lowest state in the main cell was tested by our DFT code's search for lower electronic states. A charged cell is corrected to a lone defect by our own form of the dielectric-slab correction (after Komsa and others, Phys. Rev. X 4, 031044), with r²SCAN+rVV10's static polarisabilities and the far atoms' potentials.", "lab_check_and_known_error": "This kind missed its lab check for levels, sites and ionisation energies, and passed it for the type of doping. The levels were measured by tunnelling in Mo and W dichalcogenides on substrates, while these sheets are free, and are themselves uncertain by 0.1 to 0.35 eV. With spin–orbit shifts added, HSE06's one-electron levels missed 21 measured depths by 0.30 eV on average (14% of the gap, against a mark of 10%), mostly by being shallower, and ordered 87% of clearly different pairs rightly. Its charge transition levels missed 12 by 0.29 eV (15%), the screened hybrid's by 0.27 (14%), and both ordered only 55% rightly. HSE06 had the measured type of doping in 24 of 26 cases, and the site, shape or spin in 10 of 14, some of them measured on thicker crystals, and two hosts' ionisation energies missed by 3% on average. Before doubtful measurements were set aside those were 25 of 29, 10 of 15 and, for three hosts, 6%. No formation energy was checked against a measurement. In r²SCAN+rVV10, and mostly in Mo and W dichalcogenides, a cell about twice as large moved formation energies and levels by 0.02 eV on average (under 1% of the mean energy or gap), though a shallow carrier's can move by 0.2. In that functional VASP repeated 49 formation energies to 0.02 eV on average (0.7% of their mean size), and 99 levels to under 0.01 eV (0.3% of the gap). In 59 cases from across this kind, a search with three times the starts found an HSE06 state that was over 0.1 eV lower (4% of a typical gap) at 10 of 195 charges, by up to 0.85 eV, though at none in a Mo or W dichalcogenide.", "definitions": "A defect counts as named while its guests stay near their sites and no other atom leaves its own by most of a bond. Other defects of the same atoms, such as swaps, weren't searched in full. Charge transition levels are thermodynamic, between the lowest shapes and spins found at each charge, and include the weakly screened energy of charging a sheet in vacuum. Of the band gaps, only the screened hybrid's and G₀W₀'s have that energy too, so a level just beyond another method's edge (a negative depth) can be inside a free sheet's gap. The screened hybrid's depths can be a few tenths of an eV too large, as its gap is mostly wider than G₀W₀'s and lacks spin–orbit coupling. A substrate or a dielectric would narrow the gap, and make donors and acceptors shallower. A carrier spreads over the cell if its mean weight on the outer half of the atoms is over 60% of that on all. A charge that is only such a carrier isn't counted, and a method that doesn't hold a charge has no value for its levels. A defect that is positive at mid-gap acts as a donor, and one that is negative as an acceptor, while a neutral one may still be a deep trap. There two charges are given where a level lies within 0.1 eV, and a neutral defect's spread carrier counts as given up. The screening length is 2π times the in-plane polarisability. One-electron levels are Kohn–Sham eigenvalues above that method's valence band, aligned by the far atoms with no charge correction. They're among the ten bands on either side of the last filled one, less those that spread over the cell. Without spin or spin–orbit coupling each holds two electrons. HSE06's solid reservoirs have r²SCAN+rVV10's cells, which are scaled to its own minimum unless they hold layers, chains or molecules. In a limit that is rich in one of the host's elements, the monolayer sets the other's, and no further compound is considered. A method in which the monolayer is unstable against its elements has no such limits. Heights count from the bent sheet, and nearest atoms are in Å from the defect's middle, with z along the normal. Moments are Hirshfeld's. A small v is a vacancy.", "notes": ["Bi_ad(-1) bends or strains the whole cell, so its energy depends on the cell's size.", "In HSE06 the level to the charge -2 lies well inside the conduction band, and isn't listed.", "The charge +3 wasn't tried, and may be stable too."], "host_values": {"lattice_constants_Å": {"HSE06": [3.965, 4.439], "r²SCAN+rVV10": [3.959, 4.353], "rev-vdW-DF2": [4.053, 4.243]}, "bonds_in_HSE06_Å": {"Sn–S": [2.57, 2.66]}, "band_gap_eV": {"HSE06": 2.23, "screened hybrid": 3.08, "r²SCAN+rVV10": 1.87, "rev-vdW-DF2": 1.51, "r²SCAN+rVV10 with spin–orbit coupling": 1.79, "G₀W₀ from r²SCAN, on HSE06's structure": 3.07}, "valence_band_from_the_vacuum_eV": {"HSE06": -5.21, "screened hybrid": -5.67, "r²SCAN+rVV10": -4.95, "rev-vdW-DF2": -4.79, "r²SCAN+rVV10 with spin–orbit coupling": -4.96}, "static_screening_length_in_r²SCAN+rVV10_Å": 79.6, "carriers_trapped_by_the_perfect_sheet": {"about": "In the same cells and methods, the sheet with no defect was searched for a pair of holes or of electrons that traps itself, from joined atoms and broken bonds, and in HSE06 for a single carrier, from a few distortions. A positive depth means that they are lower trapped than in the band, and a negative one that the state is metastable. No barrier to trapping was calculated, and none of this was checked against a measurement.", "states": [{"carriers": "an electron", "structure_in_HSE06": "Of the host's atoms, these have drawn together: S–Sn from 3.37 to 2.67 Å. Of the host's atoms, these have drawn apart: S–Sn from 2.66 to 3.12 Å, S–Sn from 2.66 to 3.15 Å and S–Sn from 2.66 to 3.26 Å. The sheet bends by 0.3 Å across the cell. The largest moment is 0.31 μB, on Sn.", "transition": "(0/-1)", "below_the_conduction_band_eV": {"HSE06": -0.44, "screened hybrid": -0.01}}, {"carriers": "two electrons", "structure_in_HSE06": "Of the host's atoms, these have drawn together: S–Sn from 3.37 to 2.61 Å, S–Sn from 3.37 to 2.69 Å, S–Sn from 3.37 to 2.75 Å and Sn–Sn from 4.16 to 3.01 Å. Of the host's atoms, these have drawn apart: S–Sn from 2.66 to 3.18 Å, S–Sn from 2.66 to 3.24 Å and S–Sn from 2.66 to 3.52 Å. The sheet bends by 0.4 Å across the cell.", "transition": "(0/-2)", "below_the_conduction_band_eV": {"HSE06": -0.16, "screened hybrid": 0.28, "r²SCAN+rVV10": -0.3}}, {"carriers": "a hole", "structure_in_HSE06": "No bond is made or broken. The sheet bends by 0.2 Å across the cell. The largest moment is 0.32 μB, on Sn.", "transition": "(+1/0)", "above_the_valence_band_eV": {"HSE06": -0.15, "screened hybrid": 0.23}}, {"carriers": "two holes", "structure_in_HSE06": "Of the host's atoms, these have drawn together: S–Sn from 3.37 to 2.60 Å (×2). Of the host's atoms, these have drawn apart: S–Sn from 2.66 to 3.47 Å (×2). The sheet bends by 0.5 Å across the cell.", "transition": "(+2/0)", "above_the_valence_band_eV": {"HSE06": -0.08, "screened hybrid": 0.26, "r²SCAN+rVV10": -0.36}}]}, "formation_energy_eV_per_formula_unit": {"HSE06": -0.82, "r²SCAN+rVV10": -0.77, "rev-vdW-DF2": -0.83}}, "formation_energy_when_neutral_eV": {"from solid Bi (R-3m)": {"HSE06": 1.79, "r²SCAN+rVV10": 1.88, "rev-vdW-DF2": 1.9}}, "energy_released_as_the_free_neutral_atom_joins_the_sheet_eV": {"HSE06": 0.5, "r²SCAN+rVV10": 0.67, "rev-vdW-DF2": 0.88}, "charge_with_the_Fermi_level_at_mid_gap": {"HSE06": "+1 or 0", "screened hybrid": "0", "r²SCAN+rVV10": "0", "rev-vdW-DF2": "+1 or 0"}, "charges_stable_within_the_gap": {"HSE06": [2, 1, 0, -1], "screened hybrid": [2, 1, 0, -1]}, "charge_transition_levels": [{"transition": "(+2/+1)", "from_the_vacuum_eV": {"HSE06": -5.05, "screened hybrid": -5.08, "r²SCAN+rVV10": -5.03, "rev-vdW-DF2": -5.07, "r²SCAN+rVV10 with spin–orbit coupling": -5.25}, "above_the_valence_band_eV": {"HSE06": 0.16, "screened hybrid": 0.59, "r²SCAN+rVV10": -0.07, "rev-vdW-DF2": -0.28, "r²SCAN+rVV10 with spin–orbit coupling": -0.28}, "below_the_conduction_band_eV": {"HSE06": 2.07, "screened hybrid": 2.49, "r²SCAN+rVV10": 1.94, "rev-vdW-DF2": 1.79, "r²SCAN+rVV10 with spin–orbit coupling": 2.07}}, {"transition": "(+1/0)", "from_the_vacuum_eV": {"HSE06": -4.09, "screened hybrid": -4.24, "r²SCAN+rVV10": -4.19, "rev-vdW-DF2": -4.12, "r²SCAN+rVV10 with spin–orbit coupling": -4.07}, "above_the_valence_band_eV": {"HSE06": 1.12, "screened hybrid": 1.44, "r²SCAN+rVV10": 0.76, "rev-vdW-DF2": 0.67, "r²SCAN+rVV10 with spin–orbit coupling": 0.89}, "below_the_conduction_band_eV": {"HSE06": 1.11, "screened hybrid": 1.65, "r²SCAN+rVV10": 1.11, "rev-vdW-DF2": 0.84, "r²SCAN+rVV10 with spin–orbit coupling": 0.9}}, {"transition": "(0/-1)", "from_the_vacuum_eV": {"HSE06": -3.9, "screened hybrid": -3.93, "r²SCAN+rVV10": -3.87, "rev-vdW-DF2": -3.9, "r²SCAN+rVV10 with spin–orbit coupling": -3.83}, "above_the_valence_band_eV": {"HSE06": 1.32, "screened hybrid": 1.74, "r²SCAN+rVV10": 1.08, "rev-vdW-DF2": 0.89, "r²SCAN+rVV10 with spin–orbit coupling": 1.14}, "below_the_conduction_band_eV": {"HSE06": 0.92, "screened hybrid": 1.34, "r²SCAN+rVV10": 0.79, "rev-vdW-DF2": 0.62, "r²SCAN+rVV10 with spin–orbit coupling": 0.65}}], "agreement_of_the_methods": "HSE06, r²SCAN+rVV10 and rev-vdW-DF2 agree on the sign of the formation energy from the elements, and span 0.11 eV, or 6% of the largest. HSE06, screened hybrid, r²SCAN+rVV10 and rev-vdW-DF2 agree on its charge at mid-gap, though a level lies close to there. From the vacuum, the 4 functionals' (+2/+1) levels span 0.05 eV, or 2% of HSE06's gap. From the vacuum, the 4 functionals' (+1/0) levels span 0.15 eV, or 7% of HSE06's gap. From the vacuum, the 4 functionals' (0/-1) levels span 0.06 eV, or 3% of HSE06's gap.", "states": [{"charge": 2, "method": "HSE06", "net_spin_μB": 1, "structure": "One Bi lies 1.61 Å beyond the sheet's outer plane of atoms, bridging two atoms, with 1 S at 2.53 Å and 1 Sn at 2.90 Å.", "largest_moments_μB": ["Bi 0.66", "Sn 0.09", "S 0.06"], "Bader_charges_e": ["Bi +0.54"], "one_electron_levels_in_the_gap_eV": {"HSE06": ["1.97: up, empty, 43% on Sn, 35% on S, 22% on Bi", "2.11: up, empty, 40% on Sn, 33% on S, 28% on Bi", "1.16: down, empty, 53% on Bi, 24% on S, 23% on Sn", "2.07: down, empty, 46% on Sn, 35% on S, 19% on Bi", "2.22: down, empty, 48% on Sn, 34% on S, 18% on Bi"], "r²SCAN+rVV10 with spin–orbit coupling": ["0.53: empty", "1.47: empty", "1.55: empty"]}, "charge_correction_eV": 2.21, "nearest_atoms": ["Bi 0.00 0.00 3.01", "S -0.68 1.45 1.06", "Sn 1.13 -1.82 1.07", "Sn -2.73 -1.59 1.41", "Sn 1.43 3.24 1.43", "S 3.21 1.26 1.10"]}, {"charge": 1, "method": "HSE06", "net_spin_μB": 0, "structure": "One Bi lies 1.53 Å beyond the sheet's outer plane of atoms, bridging two atoms, with 1 S at 2.56 Å and 2 Sn at 2.86 and 3.27 Å. The sheet bends by 0.2 Å across the cell.", "Bader_charges_e": ["Bi +0.26"], "one_electron_levels_in_the_gap_eV": {"HSE06": ["0.32: filled, 39% on Bi, 31% on Sn, 30% on S", "2.07: empty, 44% on Sn, 35% on S, 20% on Bi"], "r²SCAN+rVV10 with spin–orbit coupling": ["0.32 (×2): filled", "1.64 (×2): empty"]}, "charge_correction_eV": 0.57, "nearest_atoms": ["Bi 0.00 0.00 3.09", "S -0.51 1.55 1.13", "Sn 1.25 -1.78 1.23", "Sn -2.54 -1.69 1.90", "Sn 1.57 3.21 1.53", "S -0.61 -3.47 1.21"], "next_states_found": [{"higher_by_eV": {"HSE06": 0.0}, "net_spin_μB": 0, "structure": "One Bi lies 1.69 Å beyond the sheet's outer plane of atoms, bridging two atoms, with 1 S at 2.59 Å and 1 Sn at 2.85 Å."}, {"higher_by_eV": {"HSE06": 0.29}, "net_spin_μB": 2, "structure": "One Bi lies 2.17 Å beyond the sheet's outer plane of atoms, leaning from its nearest atom, with 1 Sn at 2.87 Å."}]}, {"charge": 0, "method": "HSE06", "net_spin_μB": 1, "structure": "One Bi lies 1.55 Å beyond the sheet's outer plane of atoms, with 1 S at 2.54 Å and 2 Sn at 3.08 and 3.15 Å. Of the host's atoms, these have drawn apart: S–Sn from 2.66 to 3.19 Å. The sheet bends by 0.5 Å across the cell.", "largest_moments_μB": ["Bi 0.53", "Sn 0.16", "S 0.10"], "Bader_charges_e": ["Bi +0.13"], "one_electron_levels_in_the_gap_eV": {"HSE06": ["0.28: up, filled, 39% on Sn, 31% on Bi, 30% on S", "0.56: up, filled, 41% on Bi, 30% on S, 29% on Sn", "0.41: down, filled, 40% on Sn, 32% on Bi, 28% on S", "1.60: down, empty, 40% on Bi, 32% on Sn, 27% on S"], "r²SCAN+rVV10 with spin–orbit coupling": ["0.04: filled", "0.17: filled", "0.65: filled", "1.17: empty"]}, "nearest_atoms": ["Bi 0.00 0.00 3.36", "S -0.12 1.39 1.24", "Sn -1.99 -2.05 2.21", "Sn 1.88 -2.06 1.89", "Sn 2.02 2.99 1.65"], "next_states_found": [{"higher_by_eV": {"HSE06": 0.03}, "net_spin_μB": 1, "structure": "One Bi lies 1.53 Å beyond the sheet's outer plane of atoms, with 1 S at 2.54 Å and 2 Sn at 3.12 Å. The sheet bends by 0.5 Å across the cell."}, {"higher_by_eV": {"HSE06": 0.07}, "net_spin_μB": 1, "structure": "One Bi lies 2.31 Å beyond the sheet's outer plane of atoms, bridging two atoms, with 2 Sn at 2.85 and 3.17 Å. Of the host's atoms, these have drawn apart: S–Sn from 2.57 to 3.03 Å."}]}, {"charge": -1, "method": "HSE06", "net_spin_μB": 0, "structure": "One Bi lies 1.51 Å beyond the sheet's outer plane of atoms, in line with a site of Sn on the sheet's far side along the normal, with 1 S at 2.56 Å and 2 Sn at 3.04 Å. Of the host's atoms, these have drawn apart: S–Sn from 2.66 to 3.25 Å and S–Sn from 2.66 to 3.26 Å. The sheet bends by 0.6 Å across the cell.", "Bader_charges_e": ["Bi -0.10"], "one_electron_levels_in_the_gap_eV": {"HSE06": ["0.25: filled, 43% on Sn, 30% on Bi, 27% on S", "0.70: filled, 39% on Bi, 36% on Sn, 26% on S"], "r²SCAN+rVV10 with spin–orbit coupling": ["0.03 (×2): filled", "0.71 (×2): filled"]}, "charge_correction_eV": 0.5, "nearest_atoms": ["Bi 0.00 0.00 3.48", "S 0.01 1.32 1.28", "Sn 1.90 -2.11 2.40", "Sn -1.95 -2.06 2.37", "Sn -2.12 2.89 1.74", "Sn 2.14 2.89 1.75"], "next_states_found": [{"higher_by_eV": {"HSE06": 0.31}, "net_spin_μB": 0, "structure": "One Sn lies 1.20 Å outwards and 1.01 Å sideways from a site of Sn, with 2 S at 2.67 Å and 1 Bi at 2.95 Å. From it, that site's other neighbours are 1 S at 4.23 Å. One Bi lies 2.56 Å beyond the sheet's outer plane of atoms, bridging two atoms, with 2 Sn at 2.78 and 2.95 Å. The sheet bends by 0.2 Å across the cell."}, {"higher_by_eV": {"HSE06": 0.58}, "net_spin_μB": 2, "structure": "One Bi lies 2.83 Å beyond the sheet's outer plane of atoms, bridging two atoms, with 2 Sn at 3.04 and 3.35 Å. Of the host's atoms, these have drawn apart: S–Sn from 2.57 to 3.52 Å."}]}], "lowest_neutral_shapes_of_the_search": [{"method": "r²SCAN+rVV10, roughly, in the small cell", "above_the_lowest_eV": 0.0, "net_spin_μB": 1, "structure": "One Bi lies 2.30 Å beyond the sheet's outer plane of atoms, bridging two atoms, with 2 Sn at 2.84 and 3.19 Å."}, {"method": "r²SCAN+rVV10, roughly, in the small cell", "above_the_lowest_eV": 0.04, "net_spin_μB": 1, "structure": "One Bi lies 1.55 Å beyond the sheet's outer plane of atoms, with 1 S at 2.54 Å and 2 Sn at 3.10 and 3.12 Å. The sheet bends by 0.2 Å across the cell."}, {"method": "r²SCAN+rVV10, roughly, in the small cell", "above_the_lowest_eV": 0.3, "net_spin_μB": 1, "structure": "One Bi lies 1.75 Å beyond the sheet's outer plane of atoms, with 1 S at 2.54 Å and 2 Sn at 3.03 and 3.34 Å. Of the host's atoms, these have drawn apart: S–Sn from 2.67 to 3.91 Å. The sheet bends by 0.2 Å across the cell."}], "run_times": ["r²SCAN+rVV10 single point in our DFT code (48 atoms): 20 s on 4 vCPUs (AMD EPYC).", "r²SCAN+rVV10 rough relaxations of the search, up to eight in turn, in our DFT code, 20 runs (49 atoms): 107 to 6,538 s each on 4 vCPUs (AMD EPYC 9755).", "relaxations with a learned potential, and not DFT (49 atoms): 7 s on one shared H100.", "r²SCAN+rVV10 single point in our DFT code, 7 runs (100 to 101 atoms): 27 to 190 s each on 16 vCPUs (AMD EPYC, AMD EPYC 9755, Intel Xeon 6975P-C).", "r²SCAN+rVV10 relaxation in our DFT code, 13 runs (101 atoms): 130 to 636 s each on 16 vCPUs (AMD EPYC 9755).", "HSE06 single point in our DFT code (100 atoms): 14 s on one H100.", "HSE06 relaxation in our DFT code, 21 runs (101 atoms): 13 to 40 s each on one H100.", "HSE06 search for a lower electronic state in our DFT code, 7 runs (101 atoms): 28 to 45 s each on one H100.", "r²SCAN+rVV10 search for a lower electronic state in our DFT code, 6 runs (101 atoms): 298 to 359 s each on 16 vCPUs (AMD EPYC 9755).", "screened hybrid single point in our DFT code (100 atoms): 29 s on one H100.", "screened hybrid single point with a search for a lower electronic state in our DFT code, 5 runs (101 atoms): 40 to 94 s each on one H100.", "rev-vdW-DF2 single point in our DFT code (100 atoms): 29 s on 16 vCPUs (AMD EPYC).", "rev-vdW-DF2 relaxation with a search for a lower electronic state in our DFT code, 5 runs (101 atoms): 135 to 365 s each on 16 vCPUs (AMD EPYC 9755, Intel Xeon 6975P-C).", "r²SCAN+rVV10 spin–orbit single point in our DFT code (100 atoms): 15 s on one H200.", "r²SCAN+rVV10 spin–orbit single point with a search for a lower electronic state in our DFT code, 5 runs (101 atoms): 12 to 27 s each on one H100."]}